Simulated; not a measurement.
{"formula": "Cs2UO2F4", "space_group": "C2/m", "property": "band gap", "method": {"name": "HSE06, without phonons or spin–orbit coupling, but for the values that name the coupling", "program": "dft", "known_error": ""}, "notes": ["HSE06's band edges were sought on its k-mesh, at points where the ground state's bands lie at or near their edges, and where its own levels pointed to a narrower gap. So a place that symmetry doesn't fix is usually taken from those bands, and is only rough.", "The change that spin–orbit coupling makes to the gap is from HSE06 made self-consistent with it.", "Coordinates of k are in the reciprocal axes of the conventional cell."], "structure": {"cell": {"a": 11.098, "b": 6.678, "c": 4.981, "beta": 91.66}, "sites": [["Cs", "4i", 0.3361, 0, 0.6966], ["U", "2a", 0, 0, 0], ["O", "4i", 0.1317, 0, 0.2252], ["F", "8j", 0.0856, 0.2438, 0.7776]], "relaxed_in": "r²SCAN", "starting_structure": "a calculated one, made by putting other elements into a structure from the Materials Project or the Crystallography Open Database and relaxing it with the learned potential PET-OMat"}, "values": {"band_gap_eV": 5.0, "gap_type": "indirect", "valence_top_at": "zone-boundary point k = (1, 0, 0)", "conduction_bottom_at": "zone-boundary point k = (1, 0, −0.5)", "least_direct_gap_eV": 5.04, "least_direct_gap_at": "near k = (0.8, 0, 0.2)", "band_gap_with_spin_orbit_eV": 4.67, "least_direct_gap_with_spin_orbit_eV": 4.7}, "ground_state": {"method": "r²SCAN", "program": "dft", "energy_above_hull_meV_per_atom": 0, "band_gap_eV": 2.89, "band_gap_with_spin_orbit_eV": 2.61, "magnetic_order": "none"}, "notes_on_the_results": {"notes": ["A uranyl group also absorbs light from about 2.5 eV (Skrodzki et al., 2018, Sci. Rep. 8, 11629), by an excitation within the group, which a band gap leaves out."]}, "run_times": {"this_property": ["HSE06 single point with band energies, 2 runs (9 atoms): 42 s (36 k-points, bands at 3 k-points) and 52 s (50 k-points, bands at 5 k-points) on 16 vCPUs (AMD EPYC).", "HSE06+SOC single point with band energies (9 atoms, 36 k-points, bands at 3 k-points): 2.5 min on 16 vCPUs (AMD EPYC).", "Together these used 65 vCPU-minutes."]}}